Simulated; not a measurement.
{"formula": "Zr3Ni3As4", "space_group": "I-43d", "property": "refractive index and optical absorption", "method": {"name": "r²SCAN by independent particles, moved to HSE06's gap, without excitons, local fields, phonons or spin–orbit coupling", "program": "dft", "known_error": "In our tests on 54 crystals with direct gaps over 1.2 eV, it missed the refractive index measured below the gap by 3% on average, while Abbe numbers were about a quarter too high, and absorption near the edge was often only half the measured."}, "notes": ["The onsets share the error of HSE06's gap. In our tests on eight compounds of Cr, Fe, Co or Ni without moments, HSE06's gap was always wider than the measured one, by 0.5 to 2.3 eV, about as much as it lay above plain r²SCAN's.", "Coordinates of k are in the reciprocal axes of the conventional cell."], "caution": "Some of these results are doubtful; see the notes after them.", "values": {"refractive_index_at_long_wavelengths": 4.8, "electronic_permittivity": 23.1, "refractive_index_at_589_nm": 4.98, "abbe_number": null, "onset_of_direct_absorption_at_1_per_μm_eV": 1.27, "onset_above_band_gap_eV": 0.17, "onset_of_direct_absorption_at_10_per_μm_eV": 1.55, "direct_absorption_at_589_nm_per_μm": 63, "efficiency_of_an_ideal_solar_cell_0.5_μm_thick_by_direct_absorption_percent": 27.0}, "structure": {"cell": {"a": 8.632}, "sites": [["Zr", "12a", 0.375, 0, 0.25], ["Ni", "12b", 0.875, 0, 0.25], ["As", "16c", 0.0799, 0.0799, 0.0799]], "relaxed_in": "r²SCAN", "starting_structure": "a calculated one from the Open Quantum Materials Database"}, "ground_state": {"method": "r²SCAN", "program": "dft", "energy_above_hull_meV_per_atom": 14, "magnetic_order": "none"}, "notes_on_the_results": {"notes": ["Every transition is moved up by 0.19 eV, which makes the least direct gap 1.26 eV, as in HSE06. The band gap in HSE06 is 1.10 eV, and without phonons nothing is absorbed between the two.", "The transition across r²SCAN's least direct gap, at a point near k = (0.24, 0.05, 0), is weak: its Kane energy 2|p|²/m is 0.15 eV, as a mean over polarisations. That is summed over the 2 transitions within about 0.03 eV of the lowest. The first transition at that point whose mean Kane energy is 1 eV or more lies 0.59 eV higher.", "Up to 8 eV, the mean ε₂, smoothed by 0.1 eV, has a peak of 36 at 1.9 eV.", "Light of 589 nm lies above the direct gap, so the index there is the real part of a complex one, which we haven't tested and which can change fast with the wavelength. The index doesn't rise from 656 nm to 486, where it is 6.31 and 4.48, so it has no Abbe number.", "Sunlight (AM1.5G) offers 44.2 mA/cm² above the band gap of 1.10 eV, of which a film 500 nm thick on a mirror, with no reflection at its front, absorbs 36.5 by direct transitions. With only the radiative loss of a perfect absorber with that gap, a film's efficiency would be 27.0%.", "The remaining notes are on the crystal's structure and ground state.", "At its size, the gap in r²SCAN is typically 20 to 40% too narrow, by our tests, and can be under half the real one."]}, "run_times": {"this_property": ["HSE06 single point with band energies (20 atoms, 4×4×4 k-mesh, bands at 2 k-points): 60 s on 16 vCPUs (AMD EPYC).", "r²SCAN single point with independent-particle optics (20 atoms, 5×5×5 k-mesh, 276 bands, k·p interpolation between the k-points): 2.6 min on 4 vCPUs (AMD EPYC).", "r²SCAN single point with independent-particle optics (20 atoms, 5×5×5 k-mesh, 1 k-point for the optics, 87 empty bands): 50 s on 4 vCPUs (AMD EPYC).", "Together these used 30 vCPU-minutes."]}}